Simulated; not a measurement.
{"series": "Guests making the same hops into vacancies of amorphous Ta₄N, in which only the guest changes", "guest": "V", "host": "amorphous Ta₄N", "what": "One V atom on a site of Ta, hopping into a vacancy of that site's element beside it. A real glass needn't diffuse by vacancies, which can close up, above all when it's warm.", "method": "Plane-wave PAW DFT in our DFT code, in neutral cells at the host's own lattice, with a Gaussian smearing of 0.1 eV and no vibrational terms. r²SCAN relaxed the atoms to about 0.025 eV/Å, and ran climbing-image elastic bands to 0.06, at the one k-point (¼, ¼, ¼) and without the program's default test that a top has only one unstable direction. Its energies are single points with a search for lower electronic states, on a shifted 2×2×2 mesh, with a smooth cutoff centred on 510 eV, and are extrapolated to no smearing. PBEsol and RPBE have the same structures, scaled to the host's volume in that functional, with no relaxation or search of their own, so a very low barrier can come out negative. They start from r²SCAN's state, or for a foreign guest from V to Ni afresh, with a moment on it.", "search": "The learned potential PET-MAD-S 1.6 tried 24 random vacancies, each with up to three of its nearest like atoms. 21 stayed open at both ends of a hop with a barrier, and each took its easiest such hop. r²SCAN ran 12 of them for the host's own atom, and these are among those that it confirmed. So they aren't a fair sample of all its sites, and probably favour that atom over a guest. A guest starts from that atom's band. The potential also relaxed three bowed paths for it, and r²SCAN ran the lowest that went another way, if that was about as low. Other neighbours' hops, and the vacancy's way back round the guest, weren't tried.", "definitions": "The substitution energy is that of exchanging a host atom for the guest, with both elements as reservoirs. It and the binding count from any lower state to which the host relaxed once its atom was put back (host_settled_by_eV). A vacancy's formation energy is against its own element too. The binding is positive where the guest makes the vacancy cheaper to form. The barrier is the path's top over its start. The activation over the host's own atom is the guest's barrier, less that atom's on the same hop and less the binding. An element's reference is its crystal, relaxed in each functional: body-centred cubic V; body-centred cubic Ta. A rate is (kT/h) exp(−barrier/kT), with that prefactor assumed, for a guest that is already at the start. It ignores the hop back, and so is no rate of diffusion. Neighbours lie within 0.45 Å of the sum of the two covalent radii. Charges and volumes are Bader's, and are null where the program warned of unstable basins at or beside the guest, and for Be, whose charges proved erratic. Moments are Hirshfeld's, and in a host that is otherwise no magnet a small one on the cell alone may be an artefact. atoms_near lists those within 3.6 Å of the guest, by their x, y and z from it in Å. band is at the one k-point, and gives each image's distance of the guest from its start in Å, and its energy in eV. Of the other bands, an unfinished one was usually stopped as too high, so its top is no saddle, and one to no well ends under 0.05 eV below its top. band's_warnings are the program's own codes. estimated_change_at_a_relaxed_volume_eV comes from the pressures and the bulk modulus, and isn't included in any value.", "lab_check": "This sort of host hasn't been checked. In metallic glasses, changes between guests in the main method's mean activation over the host's own atom missed those in measured activation energies of diffusion by 105% of their size.", "known_errors": "Sites differ, and one guest's barriers in one host scatter by a median 60% of their mean. A missed path leaves a barrier too high. Twice as many bowed paths from another seed moved 48 barriers by a mean of 0.000 eV (0.0% of their mean size). Going from the one k-point to the mesh moved 1309 barriers of voids and vacancies by a mean of 0.05 eV (5% of their mean size), and a 3×3×3 mesh then moved 16 voids' barriers by a mean of 0.02 eV (1% of their mean size). VASP's r²SCAN, on the same structures, differed from 23 barriers by a mean of 0.005 eV (0.5% of their mean size). The test of a top's order left 13 voids' barriers unchanged, 12 of them in metallic glasses. Three more, in trial cells of nitrides, gave no comparison, as the repeat found a lower start. No larger cell was tried.", "the_host": {"cells": "3 periodic cells with no surface, chosen from four or five for a low energy and no strong Bragg peak, though so small a cell can be partly ordered or demixed. Learned potentials quenched them from the melt (NEP89, under 1 GPa, at about 200 K/ps; PET-MAD-S 1.6 at about 300 K/ps), with springs to keep hot anions from pairing. The learned PET-MAD-S 1.6 annealed each briefly and kept whichever of 650 or more local disturbances, swaps of unlike atoms among them, lowered it, and r²SCAN relaxed it to about zero stress. Such a glass can still settle further, and a deposited film can be more porous, less pure or crystalline.", "atoms_in_a_cell": {"N": 20, "Ta": 80}, "in_r²SCAN_without_spin": {"density_g_cm3": 15.5, "one_cell's_rough_bulk_modulus_GPa": 220, "states_at_the_Fermi_level_per_eV_and_atom": 0.56, "mean_Bader_charges_e": {"N": -1.79, "Ta": 0.45}}}, "over_the_hops": {"on_Ta_sites": {"substitution_energy_eV": {"count": 4, "mean": {"r²SCAN": -0.2, "PBEsol": -0.19, "RPBE": -0.19}, "r²SCAN's_range": [-1.1, 0.35], "r²SCAN's_standard_error": 0.32, "methods'_agreement_beyond_0.05_eV": {"on_each_member's_sign": {"agree": 4, "disagree": 0}, "on_each_pair's_order": {"agree": 6, "disagree": 0}}}, "binding_to_the_vacancy_eV": {"count": 4, "mean": {"r²SCAN": -0.21, "PBEsol": -0.27, "RPBE": -0.23}, "r²SCAN's_range": [-0.57, 0.17], "r²SCAN's_standard_error": 0.16, "methods'_agreement_beyond_0.05_eV": {"on_each_member's_sign": {"agree": 3, "disagree": 0, "too_close_to_tell": 1}, "on_each_pair's_order": {"agree": 6, "disagree": 0}}}, "barrier_eV": {"count": 4, "mean": {"r²SCAN": 0.86, "PBEsol": 0.88, "RPBE": 0.84}, "r²SCAN's_range": [0.46, 1.12], "r²SCAN's_standard_error": 0.16, "methods'_agreement_beyond_0.05_eV": {"on_each_member's_sign": {"agree": 4, "disagree": 0}, "on_each_pair's_order": {"agree": 5, "disagree": 0, "too_close_to_tell": 1}}}, "activation_over_the_host's_own_atom_eV": {"count": 4, "mean": {"r²SCAN": 0.29, "PBEsol": 0.41, "RPBE": 0.32}, "r²SCAN's_range": [-0.1, 0.66], "r²SCAN's_standard_error": 0.2, "methods'_agreement_beyond_0.05_eV": {"on_each_member's_sign": {"agree": 2, "disagree": 0, "too_close_to_tell": 2}, "on_each_pair's_order": {"agree": 6, "disagree": 0}}}}}, "hops": [{"hop": 1, "cell": 1, "between_sites_of": "Ta", "barrier_eV": {"r²SCAN": 1.12, "PBEsol": 1.12, "RPBE": 1.14}, "end_over_start_eV": {"r²SCAN": -0.05, "PBEsol": -0.08, "RPBE": 0.07}, "substitution_energy_eV": {"r²SCAN": 0.35, "PBEsol": 0.35, "RPBE": 0.31}, "binding_to_the_vacancy_eV": {"r²SCAN": -0.34, "PBEsol": -0.32, "RPBE": -0.31}, "activation_over_the_host's_own_atom_eV": {"r²SCAN": -0.1, "PBEsol": -0.02, "RPBE": -0.06}, "barrier_of_the_host's_own_atom_eV": {"r²SCAN": 1.56, "PBEsol": 1.47, "RPBE": 1.51}, "vacancy's_formation_energy_with_no_guest_eV": {"r²SCAN": 3.41, "PBEsol": 3.53, "RPBE": 2.99}, "log10_of_the_hop's_rate_per_s": {"100 °C": {"r²SCAN": -2.2, "PBEsol": -2.2, "RPBE": -2.5, "spread": 0.3}, "400 °C": {"r²SCAN": 4.8, "PBEsol": 4.8, "RPBE": 4.6, "spread": 0.2}}, "in_r²SCAN": {"with_no_vacancy": {"distance_from_the_site_Å": 0.0, "neighbours": {"N": {"count": 2, "shortest_Å": 2.12, "mean_Å": 2.25}, "Ta": {"count": 13, "shortest_Å": 2.78, "mean_Å": 3.08}}, "charge_e": 0.6, "volume_Å³": 12.9, "moment_μB": 0.0}, "at_the_start": {"neighbours": {"N": {"count": 2, "shortest_Å": 2.01, "mean_Å": 2.13}, "Ta": {"count": 12, "shortest_Å": 2.78, "mean_Å": 3.13}}, "charge_e": 0.88, "volume_Å³": 12.9, "moment_μB": 0.7, "cell's_moment_μB": 0.4, "moment's_size_in_each_method_μB": {"r²SCAN": 0.7, "PBEsol": 0.0, "RPBE": 0.0}, "atoms_near": "N -1.73 0.88 -0.50; N -0.22 -0.87 -2.06; Ta 1.37 2.31 0.71; Ta 1.95 -2.12 0.48; Ta -2.26 -0.72 -1.79; Ta -2.78 0.13 1.20; Ta 2.89 0.60 -0.76; Ta -1.36 2.70 0.48; Ta -0.32 1.31 2.75; Ta 0.00 -1.73 2.61; Ta 1.76 -1.23 -2.52; Ta -0.31 -2.92 -1.55; N 2.00 0.91 -2.68; Ta -1.55 -2.99 0.87; Ta 2.65 0.07 2.27"}, "at_the_top": {"neighbours": {"N": {"count": 3, "shortest_Å": 1.98, "mean_Å": 2.13}, "Ta": {"count": 8, "shortest_Å": 2.79, "mean_Å": 3.12}}, "charge_e": 1.17, "volume_Å³": 12.7, "moment_μB": 1.3, "cell's_moment_μB": 0.9, "moment's_size_in_each_method_μB": {"r²SCAN": 1.3, "PBEsol": 0.0, "RPBE": 0.8}, "atoms_near": "N -1.91 0.43 0.27; N -0.42 -1.40 -1.36; N 1.68 0.39 -1.71; Ta 1.24 1.87 1.65; Ta 2.80 0.13 0.13; Ta -2.48 -1.20 -0.99; Ta 1.65 -1.80 -1.70; Ta -1.53 2.22 1.31; Ta 1.75 -2.54 1.34; Ta -0.50 -3.39 -0.73; Ta -2.94 -0.29 2.00"}, "moving_most_across_the_top": "the guest", "at_the_end": {"neighbours": {"N": {"count": 3, "shortest_Å": 2.13, "mean_Å": 2.14}, "Ta": {"count": 13, "shortest_Å": 2.95, "mean_Å": 3.22}}, "charge_e": 1.09, "volume_Å³": 12.4, "moment_μB": 1.4, "cell's_moment_μB": 1.0, "moment's_size_in_each_method_μB": {"r²SCAN": 1.3, "PBEsol": 0.0, "RPBE": 0.5}}, "jump_Å": 2.4, "neighbours_left_behind": 7, "other_atoms_that_moved_over_1_Å": [], "band": [[0.0, 0.0], [0.4, 0.43], [1.0, 1.14], [1.4, 0.88], [1.8, 0.39], [2.1, 0.1], [2.4, -0.04]], "moved_with_spin": true, "rise_in_the_cell's_pressure_from_start_to_top_GPa": 0.18, "estimated_change_at_a_relaxed_volume_eV": {"barrier": 0.0}}}, {"hop": 2, "cell": 1, "between_sites_of": "Ta", "barrier_eV": {"r²SCAN": 0.46, "PBEsol": 0.66, "RPBE": 0.49}, "end_over_start_eV": {"r²SCAN": 0.24, "PBEsol": 0.31, "RPBE": 0.17}, "substitution_energy_eV": {"r²SCAN": -0.21, "PBEsol": -0.19, "RPBE": -0.2}, "binding_to_the_vacancy_eV": {"r²SCAN": -0.57, "PBEsol": -0.62, "RPBE": -0.55}, "activation_over_the_host's_own_atom_eV": {"r²SCAN": 0.66, "PBEsol": 0.91, "RPBE": 0.71}, "barrier_of_the_host's_own_atom_eV": {"r²SCAN": 0.37, "PBEsol": 0.37, "RPBE": 0.33}, "vacancy's_formation_energy_with_no_guest_eV": {"r²SCAN": 1.6, "PBEsol": 1.64, "RPBE": 1.47}, "log10_of_the_hop's_rate_per_s": {"100 °C": {"r²SCAN": 6.7, "PBEsol": 3.9, "RPBE": 6.3, "spread": 2.8}, "400 °C": {"r²SCAN": 9.7, "PBEsol": 8.2, "RPBE": 9.5, "spread": 1.5}}, "in_r²SCAN": {"with_no_vacancy": {"distance_from_the_site_Å": 0.2, "neighbours": {"N": {"count": 2, "shortest_Å": 2.0, "mean_Å": 2.07}, "Ta": {"count": 11, "shortest_Å": 2.68, "mean_Å": 2.95}}, "charge_e": 0.6, "volume_Å³": 12.1, "moment_μB": 0.6, "cell's_moment_μB": 0.6, "moment's_size_in_each_method_μB": {"r²SCAN": 0.6, "PBEsol": 0.0, "RPBE": 0.0}}, "at_the_start": {"neighbours": {"N": {"count": 2, "shortest_Å": 2.08, "mean_Å": 2.12}, "Ta": {"count": 10, "shortest_Å": 2.78, "mean_Å": 3.02}}, "charge_e": 0.77, "volume_Å³": 13.5, "moment_μB": 1.2, "cell's_moment_μB": 1.0, "moment's_size_in_each_method_μB": {"r²SCAN": 1.2, "PBEsol": 0.0, "RPBE": 0.0}, "atoms_near": "N 0.14 1.99 -0.59; N -2.16 0.10 -0.08; Ta 2.24 -1.65 0.12; Ta 2.13 1.48 -1.06; Ta -1.80 -0.61 -2.17; Ta -1.95 2.13 -0.45; Ta -0.36 -2.66 -1.35; Ta -2.41 -1.87 0.39; Ta 1.17 -0.90 -2.71; Ta 0.47 2.67 1.55; Ta 2.48 0.64 1.91; Ta -0.27 1.86 -2.77"}, "at_the_top": {"neighbours": {"N": {"count": 1, "shortest_Å": 2.34, "mean_Å": 2.34}, "Ta": {"count": 11, "shortest_Å": 2.72, "mean_Å": 3.15}}, "charge_e": 0.72, "volume_Å³": 14.5, "moment_μB": 1.9, "cell's_moment_μB": 1.9, "moment's_size_in_each_method_μB": {"r²SCAN": 1.8, "PBEsol": 0.7, "RPBE": 1.3}, "atoms_near": "N -1.66 0.25 -1.62; Ta 0.81 1.15 2.32; Ta -1.96 -1.76 -1.22; Ta -0.11 -2.90 0.42; Ta 0.91 2.84 -0.02; Ta 1.94 -1.50 1.77; Ta 2.94 0.82 0.37; Ta -3.03 0.74 -0.02; N 0.58 2.33 -2.26; Ta 2.66 -1.50 -1.39; Ta -1.47 2.29 -2.01; Ta -0.46 -1.81 3.03; Ta -2.22 0.73 2.74"}, "moving_most_across_the_top": "the guest", "at_the_end": {"neighbours": {"N": {"count": 1, "shortest_Å": 2.52, "mean_Å": 2.52}, "Ta": {"count": 12, "shortest_Å": 2.57, "mean_Å": 3.12}}, "charge_e": 0.59, "volume_Å³": 14.3, "moment_μB": 1.5, "cell's_moment_μB": 1.2, "moment's_size_in_each_method_μB": {"r²SCAN": 1.5, "PBEsol": 0.0, "RPBE": 0.0}}, "jump_Å": 2.31, "neighbours_left_behind": 7, "other_atoms_that_moved_over_1_Å": [], "band": [[0.0, 0.0], [0.4, 0.15], [0.9, 0.49], [1.3, 0.47], [1.7, 0.52], [2.1, 0.33], [2.3, 0.24]], "moved_with_spin": true, "rise_in_the_cell's_pressure_from_start_to_top_GPa": -0.07, "estimated_change_at_a_relaxed_volume_eV": {"barrier": -0.01}}}, {"hop": 3, "cell": 2, "between_sites_of": "Ta", "barrier_eV": {"r²SCAN": 0.74, "PBEsol": 0.73, "RPBE": 0.65}, "end_over_start_eV": {"r²SCAN": -1.82, "PBEsol": -1.86, "RPBE": -1.76}, "substitution_energy_eV": {"r²SCAN": 0.18, "PBEsol": 0.2, "RPBE": 0.15}, "binding_to_the_vacancy_eV": {"r²SCAN": 0.17, "PBEsol": 0.0, "RPBE": 0.02}, "activation_over_the_host's_own_atom_eV": {"r²SCAN": 0.01, "PBEsol": 0.17, "RPBE": 0.11}, "barrier_of_the_host's_own_atom_eV": {"r²SCAN": 0.56, "PBEsol": 0.56, "RPBE": 0.53}, "vacancy's_formation_energy_with_no_guest_eV": {"PBEsol": 4.45, "RPBE": 4.03}, "log10_of_the_hop's_rate_per_s": {"100 °C": {"r²SCAN": 2.9, "PBEsol": 3.0, "RPBE": 4.1, "spread": 1.2}, "400 °C": {"r²SCAN": 7.6, "PBEsol": 7.7, "RPBE": 8.3, "spread": 0.7}}, "in_r²SCAN": {"with_no_vacancy": {"distance_from_the_site_Å": 0.1, "neighbours": {"N": {"count": 1, "shortest_Å": 2.08, "mean_Å": 2.08}, "Ta": {"count": 11, "shortest_Å": 2.8, "mean_Å": 3.02}}, "charge_e": 0.52, "volume_Å³": 13.1, "moment_μB": 0.6, "cell's_moment_μB": 0.4, "moment's_size_in_each_method_μB": {"r²SCAN": 0.6, "PBEsol": 0.0, "RPBE": 0.0}}, "at_the_start": {"neighbours": {"N": {"count": 1, "shortest_Å": 2.08, "mean_Å": 2.08}, "Ta": {"count": 10, "shortest_Å": 2.78, "mean_Å": 3.05}}, "charge_e": 0.54, "volume_Å³": 14.6, "moment_μB": 1.6, "cell's_moment_μB": 1.5, "moment's_size_in_each_method_μB": {"r²SCAN": 1.6, "PBEsol": 0.5, "RPBE": 1.1}, "atoms_near": "N 1.88 0.14 0.88; Ta -1.72 0.38 -2.15; Ta 0.93 -0.71 2.54; Ta -1.94 -1.24 1.62; Ta -1.12 1.36 2.23; Ta 0.72 1.80 -2.12; Ta 0.06 -2.87 0.08; N -0.12 2.71 0.99; Ta 2.84 0.24 -0.96; Ta -1.52 2.92 -0.54; Ta -3.45 0.20 -0.26"}, "at_the_top": {"neighbours": {"N": {"count": 2, "shortest_Å": 2.32, "mean_Å": 2.43}, "Ta": {"count": 9, "shortest_Å": 2.61, "mean_Å": 3.1}}, "charge_e": 0.65, "volume_Å³": 14.8, "moment_μB": 1.8, "cell's_moment_μB": 1.9, "moment's_size_in_each_method_μB": {"r²SCAN": 1.8, "PBEsol": 0.0, "RPBE": 0.9}, "atoms_near": "N 1.48 0.89 1.55; N 0.71 -2.25 -0.94; Ta -0.46 -2.24 1.25; Ta -2.16 1.27 -1.18; Ta 2.57 1.09 -0.18; Ta 0.30 2.65 -1.16; Ta 2.45 -1.75 0.04; Ta 0.51 0.04 3.10; Ta -2.95 -1.80 -0.06; Ta -2.40 -0.43 2.56"}, "moving_most_across_the_top": "the guest", "at_the_end": {"neighbours": {"N": {"count": 2, "shortest_Å": 1.9, "mean_Å": 1.93}, "Ta": {"count": 12, "shortest_Å": 2.84, "mean_Å": 3.06}}, "charge_e": 0.85, "volume_Å³": 12.2, "moment_μB": 0.0}, "jump_Å": 3.0, "neighbours_left_behind": 7, "other_atoms_that_moved_over_1_Å": [], "band": [[0.0, 0.0], [0.3, 0.11], [0.8, 0.48], [1.3, 0.69], [1.6, 0.55], [2.0, 0.08], [2.5, -0.81], [2.8, -1.38], [3.0, -1.74], [3.0, -1.84], [3.0, -1.89]], "other_bands'_tops_eV": ["0.69"], "moved_with_spin": true, "rise_in_the_cell's_pressure_from_start_to_top_GPa": 0.02, "estimated_change_at_a_relaxed_volume_eV": {"barrier": 0.0}}}, {"hop": 4, "cell": 3, "between_sites_of": "Ta", "barrier_eV": {"r²SCAN": 1.12, "PBEsol": 1.0, "RPBE": 1.09}, "end_over_start_eV": {"r²SCAN": -0.53, "PBEsol": -0.63, "RPBE": -0.51}, "substitution_energy_eV": {"r²SCAN": -1.1, "PBEsol": -1.11, "RPBE": -1.02}, "binding_to_the_vacancy_eV": {"r²SCAN": -0.11, "PBEsol": -0.12, "RPBE": -0.09}, "activation_over_the_host's_own_atom_eV": {"r²SCAN": 0.6, "PBEsol": 0.57, "RPBE": 0.54}, "barrier_of_the_host's_own_atom_eV": {"r²SCAN": 0.63, "PBEsol": 0.56, "RPBE": 0.64}, "vacancy's_formation_energy_with_no_guest_eV": {"r²SCAN": 2.87, "PBEsol": 2.98, "RPBE": 2.57}, "log10_of_the_hop's_rate_per_s": {"100 °C": {"r²SCAN": -2.3, "PBEsol": -0.6, "RPBE": -1.9, "spread": 1.7}, "400 °C": {"r²SCAN": 4.7, "PBEsol": 5.6, "RPBE": 5.0, "spread": 0.9}}, "in_r²SCAN": {"with_no_vacancy": {"distance_from_the_site_Å": 0.0, "neighbours": {"N": {"count": 2, "shortest_Å": 1.95, "mean_Å": 1.96}, "Ta": {"count": 10, "shortest_Å": 2.56, "mean_Å": 2.86}}, "charge_e": 0.51, "volume_Å³": 11.6, "moment_μB": 0.0}, "at_the_start": {"neighbours": {"N": {"count": 2, "shortest_Å": 1.94, "mean_Å": 1.95}, "Ta": {"count": 9, "shortest_Å": 2.57, "mean_Å": 2.86}}, "charge_e": 0.55, "volume_Å³": 12.4, "moment_μB": 0.0, "atoms_near": "N 1.69 0.67 -0.68; N -0.98 -1.36 1.03; Ta 1.25 2.07 0.87; Ta 1.42 -1.09 -1.90; Ta -1.42 0.43 -2.22; Ta -0.76 0.27 2.55; Ta -2.70 -0.18 0.31; Ta -1.16 -2.33 -0.95; Ta -1.51 2.60 -0.15; Ta 0.94 2.18 -2.27; Ta 0.75 -2.95 1.55"}, "at_the_top": {"neighbours": {"N": {"count": 2, "shortest_Å": 2.01, "mean_Å": 2.02}, "Ta": {"count": 9, "shortest_Å": 2.5, "mean_Å": 3.1}}, "charge_e": 0.88, "volume_Å³": 13.2, "moment_μB": 1.0, "cell's_moment_μB": 1.0, "moment's_size_in_each_method_μB": {"r²SCAN": 1.0, "PBEsol": 0.0, "RPBE": 0.0}, "atoms_near": "N -1.77 -0.70 0.64; N 0.52 1.45 -1.31; Ta 0.32 -0.33 -2.46; Ta 0.24 2.72 0.32; Ta -0.32 -2.44 1.26; Ta -1.61 0.96 2.07; Ta -2.03 -1.63 -1.32; N 1.77 -2.01 1.18; Ta 2.49 -1.91 -1.20; Ta -3.54 0.45 -0.12"}, "moving_most_across_the_top": "the guest", "at_the_end": {"neighbours": {"N": {"count": 2, "shortest_Å": 2.0, "mean_Å": 2.02}, "Ta": {"count": 11, "shortest_Å": 2.86, "mean_Å": 3.12}}, "charge_e": 0.88, "volume_Å³": 13.1, "moment_μB": 0.8, "cell's_moment_μB": 0.5, "moment's_size_in_each_method_μB": {"r²SCAN": 0.8, "PBEsol": 0.0, "RPBE": 0.0}}, "jump_Å": 2.93, "neighbours_left_behind": 7, "other_atoms_that_moved_over_1_Å": [], "band": [[0.0, 0.0], [0.1, 0.06], [0.7, 0.68], [1.3, 1.05], [1.8, 0.72], [2.3, 0.14], [2.7, -0.49], [2.9, -0.64]], "moved_with_spin": true, "rise_in_the_cell's_pressure_from_start_to_top_GPa": -0.75, "estimated_change_at_a_relaxed_volume_eV": {"barrier": -0.06}}}], "run_times": ["r²SCAN relaxations and elastic bands in our DFT code, for a hop into a vacancy, 7 runs (99 atoms): 32 to 272 s each on one H100.", "searches for lower electronic states, and single points in r²SCAN, PBEsol and RPBE, in our DFT code, 6 runs (99 to 100 atoms): 51 to 147 s each on one H200.", "a search for paths on the learned potential PET-MAD-S 1.6, 4 runs (99 atoms): 370 to 772 s each on 4 vCPUs (AMD EPYC).", "searches for lower electronic states, and single points in r²SCAN, PBEsol and RPBE, in our DFT code, 9 runs (99 to 100 atoms): 58 to 149 s each on one H100.", "r²SCAN relaxations in our DFT code, of a guest on the host's site, 4 runs (100 atoms): 521 to 1,216 s each on 8 vCPUs (AMD EPYC 9755).", "r²SCAN relaxations and elastic bands in our DFT code, for a hop into a vacancy (99 atoms): 36 s on one H200.", "r²SCAN relaxation of an element's crystal in our DFT code, 2 runs (1 atoms): 10 to 11 s each on 8 vCPUs (AMD EPYC).", "PBEsol relaxation of an element's crystal in our DFT code, 2 runs (1 atoms): 8 s each on 8 vCPUs (AMD EPYC).", "RPBE relaxation of an element's crystal in our DFT code, 2 runs (1 atoms): 8 to 9 s each on 8 vCPUs (AMD EPYC)."]}